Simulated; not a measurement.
{"formula": "YMgZn", "space_group": "P-62m", "property": "surface energy and work function", "of": {"face": "(0 0 0 1)", "terminations": ["Mg3Zn2, with Y3Zn at 2.04 Å beneath it as cut", "Y3Zn, with Mg3Zn2 at 2.04 Å beneath it as cut"]}, "method": {"name": "r²SCAN on a slab", "program": "dft", "known_error": "In our r²SCAN tests, work functions were 0.2 eV too low on average and up to 0.7 (37 faces of 16 crystals), and five elements' mean surface energies within 21% of measurement; compounds' are untested."}, "notes": ["The surface stress is rough: in our test on one face of a metal, it went from 0.8 to 1.9 N/m with the mesh and the thickness.", "The cut breaks 18.1 Y–Mg (3.29 to 3.41 Å), 12.0 Y–Zn (3.07 Å) and 6.0 Mg–Zn (2.77 Å) bonds per nm², for the two new faces together.", "The slab's two sides differ, so its energy and stress are their means, and any pair of numbers is in the order of the terminations.", "The slab is bare and stoichiometric. A learned potential (PET-OMat) chose its cut and starting positions, from which r²SCAN relaxed it, with its middle held. A reconstruction may have been missed, and no other thickness was tried."], "structure": {"cell": {"a": 7.584, "c": 4.088}, "sites": [["Y", "3f", 0.4134, 0, 0], ["Mg", "3g", 0.7541, 0, 0.5], ["Zn", "1a", 0, 0, 0], ["Zn", "2d", "1/3", "2/3", 0.5]], "relaxed_in": "r²SCAN", "starting_structure": "a calculated one from the Materials Project", "slab": {"atoms": 27, "thickness_A": 12.3, "surface_cell": {"a": 7.58, "b": 7.58, "gamma": 120.0}}}, "values": {"mean_surface_energy_J_per_m2": 1.12, "work_function_eV": [3.64, 3.06], "mean_tensile_surface_stress_averaged_over_directions_N_per_m": 1.1, "outer_atoms_move_out_from_slab_middle_A": [{"Mg": 0.07, "Zn": -0.12}, {"Y": -0.14, "Zn": 0.02}]}, "ground_state": {"method": "r²SCAN", "program": "dft", "energy_above_hull_meV_per_atom": 0, "magnetic_order": "none"}, "run_times": {"this_property": ["The learned potential PET-OMat, first guess at the structure, which DFT may not use (9 atoms): 9 s on 4 vCPUs (Intel Xeon).", "The learned potential PET-OMat, screening and relaxations of candidate slabs, 4 runs (at most 112 atoms): from 22 s (1 face) to 2.5 min (10 faces) on 16 vCPUs, summing to 4.5 min.", "r²SCAN relaxation in a fixed cell, 6 runs (cell with vacuum): from 25 s (18 atoms, 45 k-points, 3 steps) to 2.8 min (54 atoms, 18 k-points, 4 steps) on 16 vCPUs (AMD EPYC), summing to 5.4 min.", "r²SCAN single point, 7 runs: from 29 s (27 atoms, 64 k-points, cell with vacuum) to 2.8 min (54 atoms, 42 k-points, cell with vacuum) on 16 vCPUs (AMD EPYC), summing to 7.1 min.", "r²SCAN single point, 3 runs (9 atoms): from 34 s (1,024 k-points) to 2.0 min (1,260 k-points) on 4 vCPUs (AMD EPYC), summing to 4.4 min.", "Together these used 4.8 vCPU-hours.", "These runs were for 6 cuts of its faces together."]}}